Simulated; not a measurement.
{"formula": "Cu2MgF8", "space_group": "P2_1/c", "property": "band gap under pressure", "method": {"name": "r²SCAN, from cells of slightly less and more volume with the shape and atoms relaxed, at 0 K", "program": "dft", "known_error": "In our tests of r²SCAN on nine mostly stiff crystals without moments, the gap's dE/d ln V was on average 1.0 eV from the measured one and its dE/dP 7 meV per GPa, though a soft crystal's error per GPa can be many times that."}, "notes": ["The remaining notes are on the crystal's structure and ground state.", "In our tests on oxides and fluorides of Cu or Ag that is beyond divalent, the gap in r²SCAN was typically 45 to 65% narrower than HSE06's, which may itself be too wide."], "caution": "The crystal's structure or ground state is in some doubt; see the notes after the results.", "values": {"gap_slope_with_pressure_meV_per_GPa": -63.4, "gap_slope_with_log_volume_eV": 2.41, "least_direct_gap_slope_with_log_volume_eV": 2.37, "hydrostatic_bulk_modulus_GPa": 38.1}, "structure": {"cell": {"a": 5.276, "b": 4.951, "c": 10.578, "beta": 108.86}, "sites": [["Cu", "4e", 0.3718, 0.2399, 0.3153], ["Mg", "2a", 0, 0, 0], ["F", "4e", 0.0861, 0.1994, 0.1735], ["F", "4e", 0.1711, 0.2234, 0.4199], ["F", "4e", 0.3404, 0.7127, 0.5447], ["F", "4e", 0.4288, 0.7468, 0.288]], "relaxed_in": "r²SCAN", "starting_structure": "a guess, made by putting other elements into another crystal's structure, and relaxing or resizing it with learned potentials"}, "ground_state": {"method": "r²SCAN", "program": "dft", "energy_above_hull_meV_per_atom": 103, "band_gap_eV": 1.16, "magnetic_order": "none"}, "notes_on_the_results": {"notes": ["With 2% less and more volume (steps of 0.02 in ln V), and the shape and atoms relaxed, the pressure changes by +0.82 and −0.70 GPa, which is a bulk modulus of 38.1 GPa. Each 1% of volume changes a by 0.23%, b by 0.62% and c by 0.19%, and the angles too.", "The r²SCAN gap changes by −50 meV when squeezed and by +47 meV when stretched, so dE/d ln V is 2.41 eV and dE/dP is −63.4 meV per GPa.", "The least direct gap changes by −49 meV when squeezed and by +46 meV when stretched, so its dE/d ln V is 2.37 eV and its dE/dP is −62.3 meV per GPa.", "The remaining notes are on the crystal's structure and ground state.", "Learned potentials relaxed some other structures of this formula and put them higher, and DFT didn't calculate them, so one may still be lower."]}, "run_times": {"this_property": ["r²SCAN relaxation in a fixed cell, 9 runs (22 atoms, 144 k-points): from 9 s (2 steps) to 32 s (4 steps) on 16 vCPUs, summing to 2.9 min.", "r²SCAN single point with band energies, 3 runs (22 atoms, 40 k-points, bands at 62 k-points): 6 to 18 s each on 16 vCPUs, summing to 31 s.", "Together these used 55 vCPU-minutes."]}}